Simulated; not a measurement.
{"formula": "C14H11IN2S", "space_group": "P-1", "property": "refractive index and optical absorption", "method": {"name": "r²SCAN+rVV10 by independent particles, moved to HSE06's gap, without excitons, local fields, phonons or spin–orbit coupling", "program": "dft", "known_error": "In our tests on three crystals of molecules or rare-gas atoms the refractive index was 6 to 9% too high, partly because their relaxed cells are denser than the measured ones."}, "notes": ["Local fields, which are strong in a molecule or a molecular ion, would lower the index most along its bonds, and can halve the birefringence. If p, d or f levels of I form a band edge, spin–orbit coupling mixes them, which can brighten a weak or forbidden transition, though not one that parity forbids, and can shrink the spread between polarisations.", "The onsets rest on HSE06's gap, which is too narrow in such crystals, and leave out excitons, which lower a real edge and so take back much of that error, or reverse it. In our two tests, that gap lay 0.3 and 0.4 eV above the measured edge of absorption.", "Coordinates of k are in the reciprocal axes of the conventional cell.", "The remaining notes are on the crystal's structure and ground state.", "In a crystal of molecules, the gap in r²SCAN+rVV10 was typically 35 to 45% narrower than by G₀W₀ in our tests."], "values": {"refractive_index_at_long_wavelengths": 1.93, "electronic_permittivity": 3.74, "refractive_index_at_589_nm": 2.02, "refractive_index_at_589_nm_by_polarisation": {"at 19° from a": 1.65, "at 39° from b": 2.04, "at 31° from c": 2.32}, "birefringence_at_long_wavelengths": 0.556, "birefringence_at_589_nm": 0.676, "abbe_number": 13, "onset_of_direct_absorption_at_1_per_μm_eV": 3.61, "onset_above_band_gap_eV": 0.24, "onset_of_direct_absorption_at_10_per_μm_eV": 3.74, "direct_absorption_at_589_nm_per_μm": 0, "efficiency_of_an_ideal_solar_cell_0.5_μm_thick_by_direct_absorption_percent": 1.0}, "structure": {"cell": {"a": 7.645, "b": 8.108, "c": 11.041, "alpha": 92, "beta": 95.41, "gamma": 109.53}, "sites": [["C", "2i", 0.0266, 0.2113, 0.3668], ["C", "2i", 0.0185, 0.783, 0.8523], ["C", "2i", 0.0184, 0.7128, 0.2017], ["C", "2i", 0.0797, 0.2902, 0.26], ["C", "2i", 0.1263, 0.943, 0.6393], ["C", "2i", 0.1721, 0.9383, 0.8593], ["C", "2i", 0.2246, 0.017, 0.7513], ["C", "2i", 0.2717, 0.0273, 0.9756], ["C", "2i", 0.2886, 0.9591, 0.0892], ["C", "2i", 0.4056, 0.5701, 0.7218], ["C", "2i", 0.4334, 0.2504, 0.098], ["C", "2i", 0.4414, 0.1177, 0.2896], ["C", "2i", 0.4575, 0.7209, 0.655], ["C", "2i", 0.4611, 0.5844, 0.8447], ["H", "2i", 0.0269, 0.2785, 0.0653], ["H", "2i", 0.0227, 0.4208, 0.7696], ["H", "2i", 0.0399, 0.805, 0.2805], ["H", "2i", 0.0901, 0.2748, 0.8652], ["H", "2i", 0.1043, 0.2701, 0.454], ["H", "2i", 0.17, 1.0053, 0.5566], ["H", "2i", 0.2012, 0.4082, 0.2636], ["H", "2i", 0.3434, 0.1376, 0.757], ["H", "2i", 0.3246, 0.4437, 0.6759], ["H", "2i", 0.3986, -0.0024, 0.3356], ["H", "2i", 0.4258, 0.4695, 0.8974], ["N", "2i", 0.3612, 0.2041, 0.9825], ["N", "2i", 0.391, 0.1048, 0.1673], ["S", "2i", 0.2349, 0.7468, 0.1345], ["I", "2i", 0.3838, 0.6993, 0.4664]], "relaxed_in": "r²SCAN+rVV10", "starting_structure": "a measured one from the Crystallography Open Database"}, "ground_state": {"method": "r²SCAN+rVV10", "program": "dft", "energy_above_hull_meV_per_atom": 249, "magnetic_order": "none"}, "notes_on_the_results": {"notes": ["Every transition is moved up by 0.66 eV, which makes the least direct gap 3.44 eV, as in HSE06. The band gap in HSE06 is 3.37 eV, and without phonons nothing is absorbed between the two.", "The transition across r²SCAN+rVV10's least direct gap, at the zone-boundary point k = (−0.5, 0.5, 0.5), is forbidden or nearly so: its Kane energy 2|p|²/m is under 0.01 eV. The first transition at that point whose mean Kane energy is 1 eV or more lies 0.51 eV higher.", "Some polarisation reaches 1 per μm at 3.56 eV, and at 3.98 eV all of them do, a spread of 0.42 eV. The first polarisation lies at 40° from c and the last at 13° from a, 82° apart.", "Up to 10 eV, the mean ε₂, smoothed by 0.1 eV, has 5 peaks, of which the lowest in energy and the most prominent are 5.3 at 4.1 eV, 4.6 at 4.6 eV, 2.9 at 6.0 eV and 3.0 at 8.2 eV.", "The remaining notes are on the crystal's structure and ground state.", "Its volume ends 6% smaller than in the measured structure from which it began. The calculation leaves out thermal and zero-point expansion."]}, "run_times": {"this_property": ["HSE06 single point with band energies (58 atoms, 18 k-points, bands at 6 k-points): 47 s on 32 vCPUs (Intel Xeon).", "r²SCAN+rVV10 single point with independent-particle optics (58 atoms, 32 k-points, 249 bands, k·p interpolation between the k-points): 39 s on 16 vCPUs (AMD EPYC).", "r²SCAN+rVV10 single point with independent-particle optics (58 atoms, 32 k-points, 1 k-point for the optics, 84 empty bands): 55 s on 16 vCPUs (Intel Xeon).", "Together these used 50 vCPU-minutes."]}}